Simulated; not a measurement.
{"formula": "Zr4CoAl", "space_group": "P4/mcc", "property": "electric field gradients and quadrupole couplings", "method": {"name": "r²SCAN", "program": "dft", "known_error": "In our tests on 74 crystals, none a known magnet or with a U, 83 quadrupole couplings lay typically 10% from the measured ones, but small ones can be far off, and in four salts with nearly degenerate d orbitals Fe's Mössbauer splittings were mostly 1.6 to 3 times too large."}, "notes": ["The gradients are for atoms at rest. Vzz is the tensor's principal value of largest size. A coupling is the size of eQVzz/h, for the isotope's tabulated quadrupole moment Q (Stone, IAEA, INDC(NDS)-0833, 2021).", "The gradients are those of the magnetic state, whose order, uneven filling of the orbitals or slight distortion can give a site a gradient or an asymmetry that the structure's symmetry forbids. Where it makes a site's atoms differ, the largest is given. An NQR line leaves out the hyperfine field of that order, which would split it.", "The remaining notes are on the crystal's structure and ground state.", "r²SCAN puts the magnetic metals Cr, Fe and Co too low in energy beside many of their compounds, so one that has been made can seem unstable, most of all where that element is among its competing phases."], "caution": "Some of these results are doubtful; see the notes after them.", "structure": {"cell": {"a": 6.602, "c": 5.447}, "sites": [["Zr", "8m", 0.1474, 0.3222, 0], ["Co", "2a", 0, 0, 0.25], ["Al", "2c", 0.5, 0.5, 0.25]], "relaxed_in": "r²SCAN", "starting_structure": "a calculated one from the Alexandria database"}, "values": {"sites": {"Zr": {"Vzz_1e21_V_per_m2": 7.9, "asymmetry": 0.44, "isotope": "91Zr", "quadrupole_coupling_size_MHz": 33.6, "highest_NQR_line_MHz": 9.74}, "Co": {"Vzz_1e21_V_per_m2": -2.98, "asymmetry": 0.0, "isotope": "59Co", "quadrupole_coupling_size_MHz": 30.3, "highest_NQR_line_MHz": 6.5}, "Al": {"Vzz_1e21_V_per_m2": 1.04, "asymmetry": 0.0, "Vzz_axis": "along c (towards a neighbouring Al)", "isotope": "27Al", "quadrupole_coupling_size_MHz": 3.69, "highest_NQR_line_MHz": 1.11}}}, "ground_state": {"method": "r²SCAN", "program": "dft", "energy_above_hull_meV_per_atom": 72, "magnetic_order": "antiferromagnetic"}, "notes_on_the_results": {"notes": ["By Löwdin's projections, Al's p orbital along the axis of Vzz holds 0.77 electrons, and the two across it 0.93 each on average. These counts move charge from anions to cations, so they compare only between sites with like neighbours, and to about 0.03 electron. In our tests an imbalance of under 0.2 electron followed the gradient poorly.", "At Zr and Co, a coarser mesh of k-points may change the gradient by up to a quarter, or by 0.04 × 10²¹ V/m² where it is small.", "The remaining notes are on the crystal's structure and ground state.", "DFT often gives a metal weak moments that the real one lacks, so this one's may not be real."]}, "run_times": {"this_property": ["r²SCAN single point with electric field gradients, 2 runs (24 atoms, spin-polarised): 82 s (384 k-points) and 98 s (180 k-points) on 16 vCPUs (Intel Xeon).", "r²SCAN single point (24 atoms, 180 k-points, spin-polarised): 67 s on 16 vCPUs (Intel Xeon).", "Together these used 66 vCPU-minutes."]}}